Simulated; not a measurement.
{"formula": "AgMo2O2(PO4)(P2O7)", "space_group": "P2_1/c", "property": "electric field gradients and quadrupole couplings", "method": {"name": "r²SCAN+U (U = 2.7 eV on Mo)", "program": "dft", "known_error": "In our tests on 74 crystals, none a known magnet or with a U, 83 quadrupole couplings lay typically 10% from the measured ones, but small ones can be far off, and in four salts with nearly degenerate d orbitals Fe's Mössbauer splittings were mostly 1.6 to 3 times too large."}, "notes": ["The gradients are for atoms at rest. Vzz is the tensor's principal value of largest size. A coupling is the size of eQVzz/h, for the isotope's tabulated quadrupole moment Q (Stone, IAEA, INDC(NDS)-0833, 2021). A site's number counts its element's sites in the structure's order.", "The gradients are those of the magnetic state, whose order, uneven filling of the orbitals or slight distortion can give a site a gradient or an asymmetry that the structure's symmetry forbids. Where it makes a site's atoms differ, the largest is given. An NQR line leaves out the hyperfine field of that order, which would split it.", "The remaining notes are on the crystal's structure and ground state.", "The gap in r²SCAN+U may be too narrow, but a U on Mo or W can also open a gap in a crystal that is really a metal.", "r²SCAN+U can choose the wrong magnetic order, or give one to a crystal that really has none.", "A U can give moments to a compound with one d electron that really has none, as it does the metal SrVO₃, and VO₂, whose ions really pair."], "caution": "Some of these results are doubtful; see the notes after them.", "values": {"sites": {"Ag": {"Vzz_1e21_V_per_m2": 5.99, "asymmetry": 0.98}, "Mo1": {"Vzz_1e21_V_per_m2": 2.92, "asymmetry": 0.46, "isotope": "95Mo", "quadrupole_coupling_size_MHz": 1.55, "highest_NQR_line_MHz": 0.448}, "Mo2": {"Vzz_1e21_V_per_m2": 9.55, "asymmetry": 0.48, "isotope": "95Mo", "quadrupole_coupling_size_MHz": 5.08, "highest_NQR_line_MHz": 1.46}, "P1": {"Vzz_1e21_V_per_m2": 4.58, "asymmetry": 0.25}, "P2": {"Vzz_1e21_V_per_m2": -1.06, "asymmetry": 0.82}, "P3": {"Vzz_1e21_V_per_m2": 5.79, "asymmetry": 0.38}, "O1": {"Vzz_1e21_V_per_m2": 10.4, "asymmetry": 0.13, "Vzz_axis": "towards a neighbouring P", "isotope": "17O", "quadrupole_coupling_size_MHz": 6.46, "highest_NQR_line_MHz": 1.93}, "O2": {"Vzz_1e21_V_per_m2": 10.6, "asymmetry": 0.3, "Vzz_axis": "towards a neighbouring P", "isotope": "17O", "quadrupole_coupling_size_MHz": 6.58, "highest_NQR_line_MHz": 1.94}, "O3": {"Vzz_1e21_V_per_m2": 10.1, "asymmetry": 0.3, "Vzz_axis": "at 14° to its shortest bond (to P)", "isotope": "17O", "quadrupole_coupling_size_MHz": 6.22, "highest_NQR_line_MHz": 1.83}, "O4": {"Vzz_1e21_V_per_m2": 10.8, "asymmetry": 0.16, "Vzz_axis": "towards a neighbouring P", "isotope": "17O", "quadrupole_coupling_size_MHz": 6.68, "highest_NQR_line_MHz": 1.99}, "O5": {"Vzz_1e21_V_per_m2": -3.63, "asymmetry": 0.13, "Vzz_axis": "towards a neighbouring Mo", "isotope": "17O", "quadrupole_coupling_size_MHz": 2.25, "highest_NQR_line_MHz": 0.671}, "O6": {"Vzz_1e21_V_per_m2": 12.6, "asymmetry": 0.65, "Vzz_axis": "at 26° to its shortest bond (to P)", "isotope": "17O", "quadrupole_coupling_size_MHz": 7.79, "highest_NQR_line_MHz": 2.18}, "O7": {"Vzz_1e21_V_per_m2": -3.25, "asymmetry": 0.06, "Vzz_axis": "towards a neighbouring Mo", "isotope": "17O", "quadrupole_coupling_size_MHz": 2.01, "highest_NQR_line_MHz": 0.603}, "O8": {"Vzz_1e21_V_per_m2": 9.51, "asymmetry": 0.13, "Vzz_axis": "towards a neighbouring P", "isotope": "17O", "quadrupole_coupling_size_MHz": 5.89, "highest_NQR_line_MHz": 1.76}, "O9": {"Vzz_1e21_V_per_m2": 8.87, "asymmetry": 0.61, "Vzz_axis": "towards a neighbouring P", "isotope": "17O", "quadrupole_coupling_size_MHz": 5.49, "highest_NQR_line_MHz": 1.55}, "O10": {"Vzz_1e21_V_per_m2": 9.25, "asymmetry": 0.71, "Vzz_axis": "towards a neighbouring P", "isotope": "17O", "quadrupole_coupling_size_MHz": 5.73, "highest_NQR_line_MHz": 1.59}, "O11": {"Vzz_1e21_V_per_m2": 10.3, "asymmetry": 0.31, "Vzz_axis": "at 14° to its shortest bond (to P)", "isotope": "17O", "quadrupole_coupling_size_MHz": 6.37, "highest_NQR_line_MHz": 1.88}, "O12": {"Vzz_1e21_V_per_m2": 10.8, "asymmetry": 0.04, "Vzz_axis": "towards a neighbouring P", "isotope": "17O", "quadrupole_coupling_size_MHz": 6.69, "highest_NQR_line_MHz": 2.01}, "O13": {"Vzz_1e21_V_per_m2": 10.6, "asymmetry": 0.24, "Vzz_axis": "at 13° to its shortest bond (to P)", "isotope": "17O", "quadrupole_coupling_size_MHz": 6.58, "highest_NQR_line_MHz": 1.95}}}, "structure": {"cell": {"a": 6.398, "b": 22.348, "c": 8.688, "beta": 126.24}, "sites": [["Ag", "4e", 0.0406, 0.1303, 0.2008], ["Mo", "4e", 0.255, 0.7091, 0.0376], ["Mo", "4e", 0.4464, 0.0635, 0.7201], ["P", "4e", 0.0209, 0.0993, 0.799], ["P", "4e", 0.3557, 0.2041, 0.5863], ["P", "4e", 0.4674, 0.5831, 0.3462], ["O", "4e", 0.0608, 0.21, 0.4599], ["O", "4e", 0.0596, 0.6602, 0.7935], ["O", "4e", 0.1341, 0.0581, 0.7264], ["O", "4e", 0.1861, 0.5666, 0.7002], ["O", "4e", 0.1925, 0.7224, 0.4424], ["O", "4e", 0.2464, 0.1132, 0.0192], ["O", "4e", 0.2799, 0.06, 0.4826], ["O", "4e", 0.3159, 0.6243, 0.1774], ["O", "4e", 0.3635, 0.5783, 0.4642], ["O", "4e", 0.4204, 0.1894, 0.4438], ["O", "4e", 0.445, 0.1534, 0.7317], ["O", "4e", 0.484, 0.0231, 0.2092], ["O", "4e", 0.4932, 0.2381, 0.1903]], "relaxed_in": "r²SCAN+U (U = 2.7 eV on Mo)", "starting_structure": "a measured one from the Crystallography Open Database"}, "ground_state": {"method": "r²SCAN+U", "program": "dft", "energy_above_hull_meV_per_atom": 0, "magnetic_order": "ferrimagnetic"}, "notes_on_the_results": {"notes": ["By Löwdin's projections, O12's p orbital along the axis of Vzz holds 1.53 electrons, and the two across it 1.78 each on average; O4's p orbital along the axis of Vzz holds 1.53 electrons, and the two across it 1.78 each on average; O6's p orbital along the axis of Vzz holds 1.49 electrons, and the two across it 1.80 each on average. These counts move charge from anions to cations, so they compare only between sites with like neighbours, and to about 0.03 electron. In our tests such counts followed large changes of a gradient, but not always those of about 10%.", "Where the asymmetry is near 1, Vzz's sign and axis say little.", "The remaining notes are on the crystal's structure and ground state.", "Its opposed Mo moments are equal, as in an antiferromagnet, and it counts as ferrimagnetic only because no symmetry relates their sites.", "The electrons with a U may settle in several states, and this is the lowest that a search found in this cell."]}, "run_times": {"this_property": ["r²SCAN+U single point with electric field gradients (76 atoms, 40 k-points, spin-polarised): 4.0 min on 16 vCPUs (AMD EPYC).", "r²SCAN+U single point (76 atoms, 40 k-points, spin-polarised): 6.7 min on 16 vCPUs (AMD EPYC).", "Together these used 2.8 vCPU-hours."]}}